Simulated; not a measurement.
{"formula": "Ca5Ga2Sb", "space_group": "I4/mcm", "property": "plasma frequency and Fermi velocity", "method": {"name": "r²SCAN", "program": "The DFT code and BoltzTraP2 26.3.1", "known_error": "In our tests on 28 metals, its plasma frequencies missed the measured ones by 13% in the median and were mostly too high, most of all in the magnets Fe and FeSn, at 1.7 and 2.6 times the measured."}, "notes": ["BoltzTraP2 interpolated the bands from 301 irreducible k-points. The sums over the Fermi surface are at 300 K, without spin–orbit coupling. The plasma frequency is Drude's, unscreened. All electrons are taken to have one mean free path λ, which isn't calculated. Correlations that make electrons heavier are left out.", "These are the figures of the magnetic order that is given, and can change much with that order."], "caution": "The crystal's structure or ground state is in some doubt; see the notes after the results.", "values": {"plasma_frequency_eV": 1.63, "rms_fermi_velocity_1e5_m_per_s": 2.81, "resistivity_times_mean_free_path_1e-16_ohm_m2": 56.7, "lowest_plasma_frequency_eV": 1.58, "highest_plasma_frequency_eV": 1.66, "resistivity_times_mean_free_path_along_best_axis_1e-16_ohm_m2": 55.6, "resistivity_times_mean_free_path_along_worst_axis_1e-16_ohm_m2": 58.9, "spin_polarisation_of_current_percent": -20}, "structure": {"cell": {"a": 8.065, "c": 14.413}, "sites": [["Ca", "4c", 0, 0, 0], ["Ca", "16l", 0.1753, 0.6753, 0.1379], ["Ga", "8h", 0.3872, 0.8872, 0], ["Sb", "4a", 0, 0, 0.25]], "relaxed_in": "r²SCAN", "starting_structure": "a calculated one from the Alexandria database"}, "ground_state": {"method": "r²SCAN", "program": "dft", "energy_above_hull_meV_per_atom": 10, "magnetic_order": "ferromagnetic", "kind_of_order_is_decided_in_this_method": false}, "notes_on_the_results": {"notes": ["The plasma frequency is 1.66 eV in the ab plane and 1.58 along c, with a root mean square of 1.63.", "The resistivity times λ is 55.6 × 10⁻¹⁶ Ω m² in the ab plane and 58.9 along c, with a harmonic mean of 56.7.", "The mean plasma frequency is 1.04 eV for the majority spin and 1.26 eV for the minority spin, which add in squares. In these sums the two spins have 0.19 and 0.19 states per eV and atom, with root-mean-square velocities of 2.51 and 3.07 × 10⁵ m/s. With one relaxation time, the current's spin polarisation is 20%, in favour of the minority spin.", "The remaining notes are on the crystal's structure and ground state.", "The magnetic order is undecided, since the lowest states are too close to rank with confidence. DFT often gives a metal weak moments that the real one lacks, so this one's may not be real."]}, "run_times": {"this_property": ["r²SCAN single point with band energies, 7 runs (16 atoms, 200 k-points, spin-polarised): from 23 s (bands at 27 k-points) to 2.6 min (bands at 320 k-points) on 16 vCPUs (AMD EPYC), summing to 10 min.", "BoltzTraP2, band interpolation and Boltzmann transport, 4 runs (16 atoms): from 3 s (13 bands, 27 irreducible k-points) to 4 s (14 bands, 301 irreducible k-points) on 4 vCPUs (AMD EPYC), summing to 14 s.", "Together these used 2.8 vCPU-hours."]}}